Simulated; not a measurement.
{"subject": "Diffusion of one H adatom on W(211)", "series": ["Adatoms on W(211), in which the adatom changes", "H adatoms on metals' bcc (211) faces, in which the substrate's metal changes"], "substrate": "The cell has W₈₄ and one adatom, in 10.93 × 13.38 Å at 90°, and is 23.1 Å high. It was cut from the bcc crystal (a = 3.154 Å in PBEsol), with close-packed rows along x, and its lowest 36 atoms are held. The clean slab was relaxed in each semilocal method, also from one random shake, which found nothing lower by over 0.02 eV. No other reconstruction was tried, whatever the real face does.", "method": {"PBEsol": "Plane-wave PAW in the DFT code, with a cutoff of 510 eV (the middle of a smooth one), 3 × 3 k-points centred on Γ, Gaussian smearing of 0.15 eV extrapolated to zero, and a dipole correction. Sites and saddles were run without spin, unless a test of each found a lower magnetic state. Each site and saddle is converged to 0.03 eV/Å on DFT's own forces, and each saddle's DFT curvature along its path is negative or nearly zero, unless a doubt says otherwise. Forces had an SCF tolerance of 1e-6 eV an atom, which is looser than the default. Each energy had the default, and the program's search for lower electronic states. In a magnetic slab that search keeps the order of the slab's moments.", "r²SCAN+rVV10": "Converged in the same way at its own lattice constant (+0.2%), with a cutoff of 510 eV. Its points began at PBEsol's, and it had no search of its own for other sites or paths.", "RPBE": "Converged in the same way at its own lattice constant (+1.4%), with a cutoff of 510 eV. Its points began at PBEsol's, and it had no search of its own for other sites or paths.", "search": "The learned potential PET-MAD-S v1.6.0, corrected to this case's 22 PBEsol points, proposed the structures. From 9 unlike places it found 2 sites and traced 5 paths between sites. Exchange with the surface's atoms isn't covered. Every energy here is DFT's, but which sites a saddle joins, and the stability of each point in other directions, rest on that corrected potential.", "left_out": "The energies have no zero-point or thermal part, and no spin–orbit coupling. The cell is neutral, and the surface has no defects but those named."}, "known_errors": ["Against 87 measured barriers on flat faces, mostly of metals, r²SCAN+rVV10's median error is 26% (0.08 eV), more often too high than too low, which misses our mark of 20%. Between cases that share an adatom or a substrate and differ by over 0.1 eV, it has the right order in 169 of 186 pairs, with a mean error of 47% of the mean difference. The measurements have errors too, and those of different laboratories sometimes differ severalfold. On the 67 that all three have, the median errors are 25% in r²SCAN+rVV10, 26% in PBEsol and 19% in RPBE.", "Against 26 measured adsorption energies of metal atoms, nearly all on metals, r²SCAN+rVV10's median error is 26% (0.53 eV; always guessing the measured median gives 15%), and it binds too strongly in 21. That misses our mark of 10%.", "A harder search from other starts, begun on another potential, was made for 24 random cases of this sort. It changed none of 31 barriers by over 0.03 eV, and 2 more had a value in only one of the searches. Rearranged structures are only met by chance, and it met one over 0.1 eV below the usual search's lowest in 1 of those cases. In one its lowest site was 1.6 eV (20%) higher.", "In 15 random cases on flat metals, two more layers with a finer k-mesh and more vacuum changed barriers by a mean of 0.01 eV (2% of their mean size) and at most 0.03 eV, and adsorption energies by a mean of 0.04 eV (1% or less of their mean size) and at most 0.14 eV. In 1 case the larger cell gave no barrier. In one more the two cells' lowest sites were unlike structures, 2.8 eV apart.", "In 11 random cases on flat metals, a wider cell changed barriers by a mean of 0.01 eV (3% of their mean size) and at most 0.07 eV, and adsorption energies by a mean of 0.04 eV (1% of their mean size) and at most 0.11 eV. In one more the two cells' lowest sites were unlike structures, 1.1 eV apart."], "meanings": "An adsorption energy is from the clean slab and the free atom, and is negative where the atom binds. A barrier for hopping is the highest saddle on the lowest route that was found from the adatom's lowest site to a copy of it, less that site's energy. A structure counts as rearranged, and not as a site, if an atom of the slab has left its place, or if the adatom lies over 2 Å below where it would touch the slab from above (by covalent radii).", "doubts": ["Some of these results are doubtful; see the notes after them."], "energies_eV": {"barrier for hopping, in the easiest direction": {"PBEsol": 0.591, "r²SCAN+rVV10": 0.743, "RPBE": 0.671}, "barrier for hopping, in any other direction": {"PBEsol": 0.713, "r²SCAN+rVV10": 0.859, "RPBE": 0.802}, "adsorption energy": {"PBEsol": -3.429, "r²SCAN+rVV10": -3.497, "RPBE": -3.205}}, "agreement_between_methods": ["The barrier for hopping spans 0.152 eV among these 3 methods, or 23% of their mean size.", "The adsorption energy spans 0.292 eV among these 3 methods, or 9% of their mean size.", "They agree on the sign of each energy that more than one of them gives."], "rates_per_second": {"about": "At 25, 100, 250 and 400 °C, for crossing one copy of that saddle from the site that its barrier counts from, by transition-state theory with no tunnelling or recrossing. Every method takes PBEsol's prefactors, which treat the adatom alone, on a held slab, as a quantum harmonic oscillator. The prefactors haven't been checked against measurements, and an error of 0.1 eV in a barrier changes a rate 49-fold at 25 °C and 5.6-fold at 400 °C.", "hopping, in the easiest direction": {"prefactor": "5.8e13, 4.3e13, 3.3e13, 2.9e13 (from vibrations of 12.9, 37.5 and 40.5 THz at the site, and 19.3 and 42.9 THz across the saddle)", "PBEsol": "5.9e3, 4.5e5, 6.7e7, 1.1e9", "r²SCAN+rVV10": "1.6e1, 4.0e3, 2.3e6, 8.0e7", "RPBE": "2.6e2, 3.8e4, 1.1e7, 2.8e8", "fastest_over_slowest": "3.7e2, 1.1e2, 29, 14"}, "hopping, in any other direction": {"prefactor": "4.0e13, 3.1e13, 2.4e13, 2.2e13 (from vibrations of 12.9, 37.5 and 40.5 THz at the site, and 30.4 and 35.9 THz across the saddle)", "PBEsol": "3.5e1, 7.3e3, 3.3e6, 1.0e8", "r²SCAN+rVV10": "1.2e-1, 7.8e1, 1.3e5, 8.1e6", "RPBE": "1.1e0, 4.6e2, 4.6e5, 2.2e7", "fastest_over_slowest": "2.9e2, 94, 25, 12"}}, "routes_in_PBEsol": {"barrier for hopping, in the easiest direction": "The route runs across the close-packed rows. On the corrected potential the route has 2 moves, of 2.8 and 3.1 Å, and advances by (0.0, -4.5) Å.", "barrier for hopping, in any other direction": "The route runs along the close-packed rows. On the corrected potential the route has 2 moves, of 2.8 and 2.6 Å, and advances by (2.7, 0.0) Å."}, "sites_and_saddles_in_PBEsol": {"lowest site": {"nearest_neighbours_A": "1 W at 1.89, 1 W at 1.90", "height_over_the_clean_slab's_outermost_atom_A": 1.37, "most_displaced_atom_of_the_slab": "W, by 0.05 Å", "adatom's_Bader_charge_e": -0.45, "adatom's_Hirshfeld_moment_muB": 0.0, "change_in_the_work_function_eV": 0.04, "atoms_around_the_adatom_A": "H 0.00 0.00 0.00; W -1.32 0.00 -1.34; W 1.36 0.00 -1.32; W 0.39 2.23 -2.48; W 0.39 -2.23 -2.48; W -0.55 0.00 -3.76; W -2.34 2.23 -2.47; W -2.34 -2.23 -2.47"}, "saddle of the hop in the easiest direction": {"energy_over_the_lowest_site_eV": 0.591, "nearest_neighbours_A": "1 W at 1.86, 1 W at 2.04", "height_over_the_clean_slab's_outermost_atom_A": 0.54, "most_displaced_atom_of_the_slab": "W, by 0.04 Å", "adatom's_Bader_charge_e": -0.36, "adatom's_Hirshfeld_moment_muB": 0.0, "change_in_the_work_function_eV": -0.02, "adatom's_rough_share_of_the_motion_along_the_path": 0.99, "atoms_around_the_adatom_A": "H 0.00 0.00 0.00; W -0.89 -0.24 -1.61; W 0.12 1.97 -0.53; W 1.88 -0.25 -1.65; W 0.11 -2.48 -0.54; W -2.65 2.01 -0.54; W 2.86 1.98 -0.55; W 0.91 1.98 -2.93; W -2.64 -2.50 -0.54; W 2.85 -2.48 -0.55; W 0.91 -2.47 -2.93; W -3.62 -0.25 -1.63; W -1.82 1.99 -2.93"}, "saddle of the hop in another direction": {"energy_over_the_lowest_site_eV": 0.713, "nearest_neighbours_A": "1 W at 1.92, 1 W at 1.95", "height_over_the_clean_slab's_outermost_atom_A": 0.47, "most_displaced_atom_of_the_slab": "W, by 0.04 Å", "adatom's_Bader_charge_e": -0.37, "adatom's_Hirshfeld_moment_muB": 0.0, "change_in_the_work_function_eV": -0.02, "adatom's_rough_share_of_the_motion_along_the_path": 0.96, "atoms_around_the_adatom_A": "H 0.00 0.00 0.00; W 1.00 -0.54 -1.55; W -0.77 1.73 -0.48; W -1.75 -0.53 -1.55; W 2.00 1.71 -0.47; W -0.76 -2.79 -0.47; W 0.05 1.70 -2.86; W 1.99 -2.78 -0.47; W -3.48 1.72 -0.47; W 0.05 -2.76 -2.86; W 3.72 -0.53 -1.56"}, "other site 1": {"energy_over_the_lowest_site_eV": 0.566, "nearest_neighbours_A": "1 W at 1.91, 1 W at 2.08, 1 W at 2.17", "height_over_the_clean_slab's_outermost_atom_A": 0.34, "most_displaced_atom_of_the_slab": "W, by 0.03 Å", "adatom's_Bader_charge_e": -0.39, "adatom's_Hirshfeld_moment_muB": 0.0, "change_in_the_work_function_eV": -0.02, "atoms_around_the_adatom_A": "H 0.00 0.00 0.00; W -1.26 -0.11 -1.43; W 1.51 -0.11 -1.43; W -0.25 2.12 -0.34; W -0.25 -2.35 -0.34; W 2.50 2.13 -0.34; W 2.49 -2.35 -0.34; W 0.55 2.12 -2.73; W 0.55 -2.34 -2.73; W -3.00 2.14 -0.34; W -3.00 -2.35 -0.34; W -0.35 -0.11 -4.04; W -2.19 2.12 -2.73"}}, "clean_surface": {"work_function_eV": {"PBEsol": 4.35, "r²SCAN+rVV10": 4.4, "RPBE": 4.12}, "top_layer's_d_band_centre_from_the_Fermi_level_eV": {"PBEsol": {"W": -0.02}}, "largest_Hirshfeld_moment_of_an_atom_muB": {"PBEsol": 0.0, "r²SCAN+rVV10": 0.44, "RPBE": 0.0}}, "free_atom": {"moment_muB": {"PBEsol": 1.0, "r²SCAN+rVV10": 1.0, "RPBE": 1.0}}, "notes_on_the_results": {"doubts": ["For the clean slab, the program warned in r²SCAN+rVV10 that it couldn't confirm the electronic state as the lowest.", "The clean slab is magnetic in r²SCAN+rVV10 (up to 0.44 μB on an atom), but not in PBEsol and RPBE. That magnetism may be an error of the functional, which its values then carry."]}, "run_times": ["r²SCAN+rVV10 relaxation of a bulk metal in the DFT code (1 atoms): 9 s on 8 vCPUs (AMD EPYC).", "r²SCAN+rVV10 relaxation of a clean slab (84 atoms): 4,214 s on 16 vCPUs (AMD EPYC).", "PBEsol relaxation of a bulk metal in the DFT code (1 atoms): 8 s on 8 vCPUs (AMD EPYC).", "PBEsol relaxation of a clean slab, 2 runs (84 atoms): 179 to 301 s each on 16 vCPUs (AMD EPYC).", "search for sites and paths on the learned potential PET-MAD-S v1.6.0 (85 atoms): 85 s on 8 vCPUs (AMD EPYC).", "PBEsol single points that steer the search in the DFT code, 4 runs (85 atoms): 14 to 20 s each on one H100.", "search for sites and paths on the learned potential PET-MAD-S v1.6.0, corrected to the DFT points so far, 2 runs (85 atoms): 247 to 342 s each on 8 vCPUs (AMD EPYC, Intel Xeon).", "PBEsol points that settle a minimum, and its search for lower states, in the DFT code, 2 runs (85 atoms): 35 to 59 s each on one H100.", "PBEsol points that settle a saddle, and its search for lower states, in the DFT code, 2 runs (85 atoms): 38 to 43 s each on one H100.", "PBEsol single point of a clean slab, with the search for lower states, in the DFT code (84 atoms): 27 s on one H100.", "PBEsol states of a free atom in the DFT code (1 atoms): 8 s on 8 vCPUs (AMD EPYC).", "PBEsol single points for the adatom's vibrations in the DFT code, 3 runs (85 atoms): 22 to 29 s each on one H100.", "r²SCAN+rVV10 single point of a clean slab, with the search for lower states, in the DFT code (84 atoms): 134 s on one H100.", "r²SCAN+rVV10 states of a free atom in the DFT code (1 atoms): 43 s on 8 vCPUs (AMD EPYC).", "r²SCAN+rVV10 points that settle a minimum, and its search for lower states, in the DFT code (85 atoms): 171 s on one H100.", "r²SCAN+rVV10 points that settle a saddle, and its search for lower states, in the DFT code, 2 runs (85 atoms): 171 to 179 s each on one H100.", "RPBE relaxation of a bulk metal in the DFT code (1 atoms): 7 s on 8 vCPUs (AMD EPYC).", "RPBE relaxation of a clean slab, 2 runs (84 atoms): 270 to 388 s each on 16 vCPUs (AMD EPYC).", "RPBE single point of a clean slab, with the search for lower states, in the DFT code (84 atoms): 29 s on one H100.", "RPBE states of a free atom in the DFT code (1 atoms): 10 s on 8 vCPUs (AMD EPYC).", "RPBE points that settle a minimum, and its search for lower states, in the DFT code (85 atoms): 35 s on one H100.", "RPBE points that settle a saddle, and its search for lower states, in the DFT code, 2 runs (85 atoms): 40 to 52 s each on one H100."]}